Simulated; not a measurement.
{"material": "La on AlGaN₂(10-10)", "family": "contacts to nitride semiconductors", "design": {"semiconductor": "AlGaN2", "face": "(10-10)", "contact": "La"}, "name": "La on AlGaN₂(10-10)", "semiconductor": "AlGaN2", "semiconductor_face": "(10-10)", "contact": "La", "contact_structure": "fcc", "contact_space_group": "Fm-3m", "spin": "none, so any magnetic order is left out", "terminating_element": null, "segregated_element": null, "method": "Periodic cells of alternating semiconductor and contact, each with two interfaces and its own orientation of the contact, which takes the strain. The learned potential PET-MAD chose each cell's endings and arrangement. Our DFT code then relaxed all but the semiconductor's middle in r²SCAN (PAW, 480 eV). A barrier joins r²SCAN's Fermi level to the bulk's HSE06 band edges through the electrostatic potential in that middle, with spin–orbit coupling in the valence edge. It is the named face's, and the interface energy is the mean of that face's and the opposite one's. The interface energy is against the bulk semiconductor and the strained contact, whose strain energy is the learned potential's, at the chemical potentials given, which are in the middle of any range that is left free, and against the pure element for any added atoms. That with no reservoir has each cell at the potentials that favour it least, of those that the two crystals allow with the difference between the two mixed elements held as given. A relaxation has settled once its forces are under 0.12 eV/Å and the next step promises under 0.03 eV, or once they are under 0.35 eV/Å and two steps have gained under 0.03 eV.", "check_against_measurements": {"summary": "This method failed its comparison with measurements on such contacts. Against published electron barriers of 13 contacts on GaN and AlN, it was 1.16 eV off (root mean square), though studies of n-type and p-type layers differ by more than that among themselves. Within one study, the difference between two contacts was 1.00 eV off, which is worse than the 0.42 eV of predicting none. AlGaN₂, BN, most compounds and interface energies are unchecked. That comparison came before the search was made to favour stoichiometric faces, and a rerun of most of its cases was still worse than predicting none. The calculated gaps of GaN and AlN are 3.15 and 5.61 eV, against a measured 3.43 (Liu et al., MRS Proceedings) and 6.02 (Physical Review B 82, 075208, 2010). So these values are this method's, and aren't known to be a real contact's.", "properties": {}}, "notes": ["this face is nonpolar, but the ordered crystal's two sides differ, so the barrier is one side's, and is rough, as the potential's slope in the semiconductor's middle is followed in a straight line to the face", "every interface is clean and at 0 K; the search lets the outer 3 to 4 Å of each crystal mix, which for a reactive metal can take up most or all of the contact, as that may be only 11 Å thick", "the search is short and can miss the lowest arrangement, and the barriers have no image lowering or band bending", "the k-mesh is shifted to leave out the zone's centre, so states at a band's very edge aren't sampled; a negative barrier means that the Fermi level lies in the band, and its size is rough", "VASP supplied the band edges' small steps from the k-mesh to the true extrema, and the spin–orbit shift", "the two mixed elements' chemical potentials differ as the energies of formation of AlN and GaN do, or as nearly as the contact allows", "in choosing the cells, any more or less N than a stoichiometric face has was priced at whichever end of the semiconductor's range of chemical potentials favours it least", "AlGaN₂ is an ordered crystal, which stands for the alloy with equal parts"], "caution": "Some of these results are doubtful; see the notes after them.", "electron_barrier_eV": 1.62, "hole_barrier_eV": 2.56, "hse06_band_gap_eV": 4.18, "interface_energy_J_per_m2": -0.8, "interface_energy_with_no_reservoir_J_per_m2": -0.64, "values_are": "means over the cells", "cells_without_a_result": 0, "barrier_standard_error_eV": 0.2, "barrier_standard_error_is": "from these cells' scatter", "chemical_potentials_against_the_elements_eV": {"Al": -2.6, "Ga": -0.65, "N": -0.65, "La": 0.0}, "cells": [{"contact_face": "(311)", "contact_strains_percent": [-2.8, -5.0], "area_angstrom2": 64.1, "formula": "Al33Ga34La26N71", "electron_barrier_eV": 1.42, "hole_barrier_eV": 2.77, "interface_energy_J_per_m2": -0.97, "rough_electron_barrier_at_the_opposite_face_eV": 1.32, "k_mesh": [4, 4, 1], "largest_force_eV_per_angstrom": 0.109, "relaxation_settled": true, "thickest_mixed_layer_angstrom": 3.5, "contact_atoms": 26, "contact_atoms_over_3.6_angstrom_from_the_semiconductors": 5, "structure_from_the_learned_potential": {"lattice_angstrom": [[-6.291, 0.0, 0.0], [-3.145, -10.195, 0.0], [1.328, -3.027, 37.714]], "species": ["Ga", "La", "Ga", "La", "La", "La", "La", "La", "N", "N", "N", "N", "La", "N", "N", "Al", "Al", "Al", "Al", "N", "N", "N", "Ga", "Ga", "N", "N", "N", "Ga", "Ga", "N", "Al", "N", "Al", "Al", "Al", "N", "N", "N", "N", "N", "N", "Ga", "Ga", "Ga", "Ga", "Al", "N", "Al", "N", "Al", "N", "Al", "N", "Ga", "N", "Ga", "N", "Ga", "N", "Ga", "N", "Al", "N", "Al", "N", "Al", "N", "Al", "N", "Ga", "N", "Ga", "N", "Ga", "N", "Ga", "N", "Al", "N", "Al", "N", "Al", "N", "Al", "N", "Ga", "N", "Ga", "N", "Ga", "N", "Ga", "N", "Al", "N", "Al", "N", "Al", "N", "Al", "N", "Ga", "N", "Ga", "N", "Ga", "N", "Ga", "N", "Al", "N", "Al", "N", "Al", "N", "Al", "N", "Ga", "N", "Ga", "N", "Ga", "N", "Ga", "N", "Al", "Al", "Al", "Al", "N", "N", "N", "N", "N", "N", "N", "N", "Ga", "Ga", "Ga", "Ga", "La", "La", "N", "N", "La", "La", "Al", "N", "La", "La", "La", "La", "La", "La", "La", "La", "La", "La", "La", "La", "La", "La", "La"], "cartesian_positions_angstrom": [[-6.828, -7.576, -16.584], [-3.092, -1.992, -17.315], [-6.189, -2.349, -16.108], [-7.824, -10.018, -14.925], [-7.831, -4.901, -15.016], [-1.542, -1.216, -13.501], [-4.8, -7.504, -13.501], [-4.718, -3.446, -13.399], [-6.292, -5.164, -13.271], [-3.135, -5.191, -13.303], [-6.261, -9.544, -13.209], [-3.174, -9.502, -13.245], [-7.9, -7.473, -13.003], [-6.29, -1.863, -11.575], [-3.141, -1.878, -11.559], [-3.183, 0.046, -11.379], [-6.247, 0.068, -11.386], [-3.118, -5.208, -11.374], [-6.319, -5.208, -11.362], [-6.301, -7.096, -11.254], [-3.145, -7.09, -11.237], [-4.718, -4.496, -10.567], [-1.573, -2.563, -10.563], [-4.715, -2.478, -10.513], [-1.574, -4.549, -10.486], [-4.716, -9.662, -10.459], [-7.862, -9.628, -10.424], [-4.722, -7.723, -10.319], [-7.864, -7.7, -10.193], [-1.571, -1.927, -8.712], [-4.718, -5.073, -8.658], [-4.719, -1.903, -8.68], [-1.571, -0.041, -8.634], [-7.864, -5.066, -8.622], [-4.718, -0.023, -8.595], [-4.721, -6.974, -8.58], [-7.863, -6.96, -8.5], [-3.155, -4.513, -7.744], [-3.152, -9.627, -7.724], [-6.282, -4.512, -7.744], [-6.284, -9.628, -7.725], [-6.297, -2.558, -7.746], [-3.139, -2.557, -7.748], [-3.164, -7.657, -7.656], [-6.274, -7.658, -7.654], [-3.148, -5.08, -5.899], [-3.149, -6.974, -5.881], [-6.287, -5.08, -5.899], [-6.288, -6.974, -5.879], [-3.147, -10.196, -5.891], [-6.292, -1.894, -5.931], [-6.288, -10.196, -5.892], [-3.145, -1.893, -5.932], [-4.718, -7.645, -4.994], [-4.718, -9.611, -4.994], [-7.864, -7.645, -4.994], [-7.864, -9.611, -4.994], [-1.573, -2.548, -4.994], [-1.573, -4.514, -4.994], [-4.718, -2.548, -4.994], [-4.718, -4.514, -4.994], [-1.573, -5.086, -3.178], [-7.864, -6.978, -3.178], [-4.718, -5.086, -3.178], [-4.718, -6.978, -3.178], [-7.864, -10.184, -3.178], [-4.718, -1.881, -3.178], [-4.718, -10.184, -3.178], [-1.573, -1.881, -3.178], [-3.145, -7.645, -2.27], [-3.145, -9.611, -2.27], [-6.291, -7.645, -2.27], [-6.291, -9.611, -2.27], [-6.291, -2.548, -2.27], [-6.291, -4.514, -2.27], [-3.145, -2.548, -2.27], [-3.145, -4.514, -2.27], [-6.291, -5.086, -0.454], [-6.291, -6.978, -0.454], [-3.145, -5.086, -0.454], [-3.145, -6.978, -0.454], [-6.291, -10.184, -0.454], [-3.145, -1.881, -0.454], [-3.145, -10.184, -0.454], [-6.291, -1.881, -0.454], [-7.864, -7.645, 0.454], [-7.864, -9.611, 0.454], [-4.718, -7.645, 0.454], [-4.718, -9.611, 0.454], [-4.718, -2.548, 0.454], [-4.718, -4.514, 0.454], [-1.573, -2.548, 0.454], [-1.573, -4.514, 0.454], [-4.718, -5.086, 2.27], [-4.718, -6.978, 2.27], [-1.573, -5.086, 2.27], [-7.864, -6.978, 2.27], [-4.718, -10.184, 2.27], [-1.573, -1.881, 2.27], [-7.864, -10.184, 2.27], [-4.718, -1.881, 2.27], [-6.291, -7.645, 3.178], [-6.291, -9.611, 3.178], [-3.145, -7.645, 3.178], [-3.145, -9.611, 3.178], [-3.145, -2.548, 3.178], [-3.145, -4.514, 3.178], [-6.291, -2.548, 3.178], [-6.291, -4.514, 3.178], [-3.145, -5.086, 4.994], [-3.145, -6.978, 4.994], [-6.291, -5.086, 4.994], [-6.291, -6.978, 4.994], [-3.145, -10.184, 4.994], [-6.291, -1.881, 4.994], [-6.291, -10.184, 4.994], [-3.145, -1.881, 4.994], [-4.718, -7.632, 5.882], [-4.718, -9.592, 5.864], [-7.863, -7.651, 5.919], [-7.863, -9.623, 5.915], [-1.572, -2.538, 5.938], [-1.575, -4.504, 5.902], [-4.72, -2.525, 5.922], [-4.719, -4.492, 5.849], [-4.728, -5.058, 7.585], [-1.559, 0.024, 7.607], [-7.857, -5.082, 7.684], [-4.72, -0.049, 7.704], [-4.72, -6.953, 7.752], [-4.723, -1.938, 7.799], [-7.853, -6.985, 7.786], [-1.58, -1.869, 7.862], [-3.162, -4.572, 8.604], [-6.282, -4.547, 8.594], [-6.283, -9.633, 8.603], [-3.144, -9.613, 8.602], [-3.177, -7.645, 8.651], [-6.248, -7.662, 8.656], [-3.171, -2.618, 8.772], [-6.264, -2.575, 8.873], [-4.731, -5.173, 10.461], [-1.643, -0.446, 10.407], [-3.117, -7.251, 10.63], [-6.267, -7.327, 10.645], [-7.877, -9.121, 10.736], [-7.839, -5.439, 10.875], [-3.149, -2.598, 11.796], [-3.27, -4.415, 12.262], [-4.715, -7.876, 12.402], [-6.216, -1.574, 12.773], [-4.869, -4.67, 14.059], [-1.941, -3.763, 14.401], [-3.032, -0.565, 14.469], [-8.047, -7.585, 14.617], [-5.21, -7.584, 16.274], [-5.389, -2.739, 16.506], [-2.859, -9.758, 16.602], [-6.727, -8.596, 18.77], [-8.587, -5.719, 17.098], [-2.296, -1.746, 18.26], [-5.621, -1.416, 20.128], [-3.718, -8.068, 20.008], [-5.25, -4.795, 18.73]]}, "structure_relaxed_in_r2scan": {"lattice_angstrom": [[-6.291, 0.0, 0.0], [-3.145, -10.195, 0.0], [1.323, -3.117, 38.086]], "species": ["Ga", "La", "Ga", "La", "La", "La", "La", "La", "N", "N", "N", "N", "La", "N", "N", "Al", "Al", "Al", "Al", "N", "N", "N", "Ga", "Ga", "N", "N", "N", "Ga", "Ga", "N", "Al", "N", "Al", "Al", "Al", "N", "N", "N", "N", "N", "N", "Ga", "Ga", "Ga", "Ga", "Al", "N", "Al", "N", "Al", "N", "Al", "N", "Ga", "N", "Ga", "N", "Ga", "N", "Ga", "N", "Al", "N", "Al", "N", "Al", "N", "Al", "N", "Ga", "N", "Ga", "N", "Ga", "N", "Ga", "N", "Al", "N", "Al", "N", "Al", "N", "Al", "N", "Ga", "N", "Ga", "N", "Ga", "N", "Ga", "N", "Al", "N", "Al", "N", "Al", "N", "Al", "N", "Ga", "N", "Ga", "N", "Ga", "N", "Ga", "N", "Al", "N", "Al", "N", "Al", "N", "Al", "N", "Ga", "N", "Ga", "N", "Ga", "N", "Ga", "N", "Al", "Al", "Al", "Al", "N", "N", "N", "N", "N", "N", "N", "N", "Ga", "Ga", "Ga", "Ga", "La", "La", "N", "N", "La", "La", "Al", "N", "La", "La", "La", "La", "La", "La", "La", "La", "La", "La", "La", "La", "La", "La", "La"], "cartesian_positions_angstrom": [[-6.808, -7.445, -16.601], [-3.146, -1.872, -17.34], [-6.237, -2.317, -16.255], [-7.794, -10.092, -15.125], [-7.874, -4.809, -14.957], [-1.546, -1.068, -13.582], [-4.786, -6.962, -13.509], [-4.724, -3.216, -13.394], [-6.24, -5.014, -13.265], [-3.24, -5.055, -13.286], [-6.332, -9.623, -13.194], [-3.109, -9.598, -13.191], [-7.897, -7.799, -13.122], [-6.283, -1.884, -11.487], [-3.151, -1.89, -11.486], [-3.188, 0.025, -11.366], [-6.245, 0.032, -11.358], [-3.117, -5.172, -11.381], [-6.333, -5.16, -11.369], [-6.295, -7.05, -11.291], [-3.136, -7.054, -11.279], [-4.721, -4.493, -10.518], [-1.574, -2.554, -10.553], [-4.716, -2.492, -10.462], [-1.581, -4.533, -10.467], [-4.718, -9.657, -10.446], [-7.86, -9.595, -10.405], [-4.716, -7.712, -10.385], [-7.859, -7.64, -10.264], [-1.572, -1.914, -8.678], [-4.719, -5.076, -8.666], [-4.718, -1.884, -8.637], [-1.573, -0.025, -8.638], [-7.866, -5.06, -8.627], [-4.717, 0.002, -8.602], [-4.719, -6.978, -8.601], [-7.862, -6.956, -8.523], [-3.156, -4.508, -7.731], [-3.152, -9.614, -7.715], [-6.283, -4.508, -7.732], [-6.284, -9.614, -7.714], [-6.298, -2.551, -7.739], [-3.138, -2.551, -7.739], [-3.163, -7.648, -7.681], [-6.272, -7.649, -7.679], [-3.148, -5.082, -5.907], [-3.148, -6.977, -5.884], [-6.288, -5.082, -5.907], [-6.288, -6.977, -5.883], [-3.147, -10.192, -5.9], [-6.292, -1.89, -5.914], [-6.288, -10.192, -5.899], [-3.144, -1.89, -5.914], [-4.718, -7.645, -4.994], [-4.718, -9.611, -4.994], [-7.864, -7.645, -4.994], [-7.864, -9.611, -4.994], [-1.573, -2.548, -4.994], [-1.573, -4.514, -4.994], [-4.718, -2.548, -4.994], [-4.718, -4.514, -4.994], [-1.573, -5.086, -3.178], [-7.864, -6.978, -3.178], [-4.718, -5.086, -3.178], [-4.718, -6.978, -3.178], [-7.864, -10.184, -3.178], [-4.718, -1.881, -3.178], [-4.718, -10.184, -3.178], [-1.573, -1.881, -3.178], [-3.145, -7.645, -2.27], [-3.145, -9.611, -2.27], [-6.291, -7.645, -2.27], [-6.291, -9.611, -2.27], [-6.291, -2.548, -2.27], [-6.291, -4.514, -2.27], [-3.145, -2.548, -2.27], [-3.145, -4.514, -2.27], [-6.291, -5.086, -0.454], [-6.291, -6.978, -0.454], [-3.145, -5.086, -0.454], [-3.145, -6.978, -0.454], [-6.291, -10.184, -0.454], [-3.145, -1.881, -0.454], [-3.145, -10.184, -0.454], [-6.291, -1.881, -0.454], [-7.864, -7.645, 0.454], [-7.864, -9.611, 0.454], [-4.718, -7.645, 0.454], [-4.718, -9.611, 0.454], [-4.718, -2.548, 0.454], [-4.718, -4.514, 0.454], [-1.573, -2.548, 0.454], [-1.573, -4.514, 0.454], [-4.718, -5.086, 2.27], [-4.718, -6.978, 2.27], [-1.573, -5.086, 2.27], [-7.864, -6.978, 2.27], [-4.718, -10.184, 2.27], [-1.573, -1.881, 2.27], [-7.864, -10.184, 2.27], [-4.718, -1.881, 2.27], [-6.291, -7.645, 3.178], [-6.291, -9.611, 3.178], [-3.145, -7.645, 3.178], [-3.145, -9.611, 3.178], [-3.145, -2.548, 3.178], [-3.145, -4.514, 3.178], [-6.291, -2.548, 3.178], [-6.291, -4.514, 3.178], [-3.145, -5.086, 4.994], [-3.145, -6.978, 4.994], [-6.291, -5.086, 4.994], [-6.291, -6.978, 4.994], [-3.145, -10.184, 4.994], [-6.291, -1.881, 4.994], [-6.291, -10.184, 4.994], [-3.145, -1.881, 4.994], [-4.717, -7.632, 5.897], [-4.717, -9.584, 5.856], [-7.864, -7.653, 5.934], [-7.862, -9.616, 5.907], [-1.575, -2.532, 5.95], [-1.576, -4.496, 5.877], [-4.716, -2.525, 5.934], [-4.717, -4.49, 5.836], [-4.729, -5.056, 7.592], [-1.564, 0.04, 7.623], [-7.868, -5.069, 7.67], [-4.714, -0.037, 7.727], [-4.718, -6.954, 7.733], [-4.711, -1.925, 7.773], [-7.859, -6.974, 7.768], [-1.579, -1.859, 7.801], [-3.169, -4.563, 8.591], [-6.29, -4.542, 8.556], [-6.272, -9.618, 8.619], [-3.146, -9.597, 8.617], [-3.18, -7.623, 8.68], [-6.249, -7.643, 8.667], [-3.16, -2.597, 8.812], [-6.273, -2.562, 8.83], [-4.762, -5.066, 10.497], [-1.579, -0.518, 10.428], [-3.129, -7.176, 10.611], [-6.285, -7.284, 10.623], [-7.841, -9.093, 10.785], [-7.845, -5.397, 10.821], [-3.245, -2.544, 12.026], [-3.265, -4.422, 12.296], [-4.732, -7.776, 12.434], [-6.044, -1.237, 13.396], [-4.716, -4.748, 14.161], [-1.75, -3.939, 14.438], [-2.922, -0.543, 14.595], [-8.177, -7.758, 14.803], [-5.305, -7.606, 16.465], [-5.368, -2.665, 16.815], [-2.72, -9.723, 17.062], [-6.592, -8.632, 19.157], [-8.699, -5.59, 17.417], [-2.246, -1.72, 18.509], [-5.573, -1.488, 20.627], [-3.564, -8.123, 20.43], [-5.33, -5.01, 18.879]]}}, {"contact_face": "(311)", "contact_strains_percent": [-2.8, -5.0], "area_angstrom2": 64.1, "formula": "Al36Ga40La26N76", "electron_barrier_eV": 1.82, "hole_barrier_eV": 2.36, "interface_energy_J_per_m2": -0.63, "rough_electron_barrier_at_the_opposite_face_eV": 1.44, "k_mesh": [4, 4, 1], "largest_force_eV_per_angstrom": 0.28, "relaxation_settled": false, "thickest_mixed_layer_angstrom": 3.8, "contact_atoms": 26, "contact_atoms_over_3.6_angstrom_from_the_semiconductors": 6, "structure_from_the_learned_potential": {"lattice_angstrom": [[-6.291, 0.0, 0.0], [-3.145, -10.195, 0.0], [-1.074, -4.438, 40.407]], "species": ["La", "La", "La", "Ga", "Ga", "La", "La", "Ga", "Ga", "La", "N", "N", "N", "N", "La", "La", "N", "N", "Al", "Al", "Al", "Al", "N", "N", "N", "Ga", "N", "N", "Ga", "N", "Ga", "Ga", "Al", "Al", "N", "N", "Al", "Al", "N", "N", "N", "N", "N", "N", "Ga", "Ga", "Ga", "Ga", "Al", "N", "Al", "N", "Al", "N", "Al", "N", "Ga", "N", "Ga", "N", "Ga", "N", "Ga", "N", "Al", "N", "Al", "N", "Al", "N", "Al", "N", "Ga", "N", "Ga", "N", "Ga", "N", "Ga", "N", "Al", "N", "Al", "N", "Al", "N", "Al", "N", "Ga", "N", "Ga", "N", "Ga", "N", "Ga", "N", "Al", "N", "Al", "N", "Al", "N", "Al", "N", "Ga", "N", "Ga", "N", "Ga", "N", "Ga", "N", "Al", "N", "Al", "N", "Al", "N", "Al", "N", "Ga", "N", "Ga", "N", "Ga", "N", "Ga", "N", "Al", "Al", "Al", "Al", "N", "N", "N", "N", "N", "N", "N", "N", "Ga", "Ga", "Ga", "Ga", "Al", "Al", "Al", "Al", "N", "N", "N", "N", "N", "N", "N", "Ga", "N", "Ga", "Ga", "La", "La", "La", "La", "La", "La", "Ga", "La", "La", "La", "La", "La", "La", "La", "La", "La", "La", "La", "La"], "cartesian_positions_angstrom": [[-1.396, -3.581, -17.371], [-2.6, -0.53, -17.671], [-7.377, -7.076, -17.361], [-4.175, -8.336, -16.483], [-4.615, -2.598, -16.39], [-8.044, -10.014, -15.085], [-4.546, -5.604, -15.032], [-1.463, -4.669, -14.484], [-4.725, -8.77, -14.017], [-1.688, -1.593, -13.501], [-3.056, -4.763, -13.279], [-6.284, -9.782, -13.296], [-6.264, -4.904, -13.236], [-3.254, -9.915, -13.285], [-4.792, -3.007, -13.167], [-7.729, -7.405, -13.119], [-3.159, -1.9, -11.462], [-6.306, -1.937, -11.45], [-3.094, -5.168, -11.398], [-3.174, 0.03, -11.384], [-6.295, -0.018, -11.385], [-6.302, -5.183, -11.345], [-3.064, -7.048, -11.356], [-6.35, -7.057, -11.274], [-4.698, -4.505, -10.543], [-4.691, -7.672, -10.508], [-4.725, -9.641, -10.485], [-1.566, -4.544, -10.453], [-1.583, -2.593, -10.462], [-7.884, -9.643, -10.464], [-4.72, -2.518, -10.356], [-7.884, -7.685, -10.255], [-4.707, -5.106, -8.654], [-1.577, -0.002, -8.646], [-4.709, -6.997, -8.663], [-1.578, -1.902, -8.66], [-7.862, -5.093, -8.614], [-4.723, 0.004, -8.605], [-4.72, -1.883, -8.596], [-7.867, -6.982, -8.528], [-6.277, -4.52, -7.74], [-3.151, -4.517, -7.734], [-6.288, -9.618, -7.733], [-3.156, -9.62, -7.729], [-6.308, -2.561, -7.708], [-3.133, -2.559, -7.704], [-6.26, -7.651, -7.699], [-3.172, -7.654, -7.687], [-3.148, -5.089, -5.896], [-3.152, -6.981, -5.894], [-6.286, -5.09, -5.899], [-6.284, -6.982, -5.901], [-3.147, -10.188, -5.896], [-6.294, -1.887, -5.911], [-6.289, -10.185, -5.898], [-3.144, -1.884, -5.909], [-4.718, -7.645, -4.994], [-4.718, -9.611, -4.994], [-7.864, -7.645, -4.994], [-7.864, -9.611, -4.994], [-1.573, -2.548, -4.994], [-1.573, -4.514, -4.994], [-4.718, -2.548, -4.994], [-4.718, -4.514, -4.994], [-1.573, -5.086, -3.178], [-7.864, -6.978, -3.178], [-4.718, -5.086, -3.178], [-4.718, -6.978, -3.178], [-7.864, -10.184, -3.178], [-4.718, -1.881, -3.178], [-4.718, -10.184, -3.178], [-1.573, -1.881, -3.178], [-3.145, -7.645, -2.27], [-3.145, -9.611, -2.27], [-6.291, -7.645, -2.27], [-6.291, -9.611, -2.27], [-6.291, -2.548, -2.27], [-6.291, -4.514, -2.27], [-3.145, -2.548, -2.27], [-3.145, -4.514, -2.27], [-6.291, -5.086, -0.454], [-6.291, -6.978, -0.454], [-3.145, -5.086, -0.454], [-3.145, -6.978, -0.454], [-6.291, -10.184, -0.454], [-3.145, -1.881, -0.454], [-3.145, -10.184, -0.454], [-6.291, -1.881, -0.454], [-7.864, -7.645, 0.454], [-7.864, -9.611, 0.454], [-4.718, -7.645, 0.454], [-4.718, -9.611, 0.454], [-4.718, -2.548, 0.454], [-4.718, -4.514, 0.454], [-1.573, -2.548, 0.454], [-1.573, -4.514, 0.454], [-4.718, -5.086, 2.27], [-4.718, -6.978, 2.27], [-1.573, -5.086, 2.27], [-7.864, -6.978, 2.27], [-4.718, -10.184, 2.27], [-1.573, -1.881, 2.27], [-7.864, -10.184, 2.27], [-4.718, -1.881, 2.27], [-6.291, -7.645, 3.178], [-6.291, -9.611, 3.178], [-3.145, -7.645, 3.178], [-3.145, -9.611, 3.178], [-3.145, -2.548, 3.178], [-3.145, -4.514, 3.178], [-6.291, -2.548, 3.178], [-6.291, -4.514, 3.178], [-3.145, -5.086, 4.994], [-3.145, -6.978, 4.994], [-6.291, -5.086, 4.994], [-6.291, -6.978, 4.994], [-3.145, -10.184, 4.994], [-6.291, -1.881, 4.994], [-6.291, -10.184, 4.994], [-3.145, -1.881, 4.994], [-4.717, -7.644, 5.895], [-4.72, -9.609, 5.904], [-7.862, -7.638, 5.904], [-7.864, -9.605, 5.902], [-1.576, -2.544, 5.894], [-1.571, -4.51, 5.907], [-4.717, -2.545, 5.894], [-4.719, -4.508, 5.904], [-4.719, -5.094, 7.7], [-7.856, -5.091, 7.705], [-4.72, 0.022, 7.698], [-1.579, 0.021, 7.705], [-4.708, -6.984, 7.717], [-1.585, -1.875, 7.727], [-4.721, -1.876, 7.73], [-7.854, -6.981, 7.744], [-3.142, -4.498, 8.603], [-6.301, -9.596, 8.618], [-3.146, -9.602, 8.611], [-6.29, -4.519, 8.627], [-6.3, -2.566, 8.591], [-3.153, -2.539, 8.627], [-3.139, -7.638, 8.646], [-6.273, -7.626, 8.654], [-3.163, -5.102, 10.361], [-3.177, 0.033, 10.399], [-6.287, -0.008, 10.375], [-6.242, -5.087, 10.435], [-3.166, -6.971, 10.463], [-6.176, -6.965, 10.472], [-6.333, -1.91, 10.422], [-3.159, -1.874, 10.501], [-4.699, -4.469, 11.334], [-4.729, -9.675, 11.349], [-1.58, -4.604, 11.396], [-1.574, -2.584, 11.387], [-7.897, -9.768, 11.453], [-4.78, -2.507, 11.389], [-4.661, -7.673, 11.472], [-7.787, -7.405, 12.05], [-3.204, -0.715, 13.338], [-3.361, -4.513, 13.38], [-6.472, -0.074, 13.397], [-6.406, -3.906, 13.876], [-5.019, -7.453, 15.015], [-1.655, -1.998, 15.609], [-8.174, -7.864, 16.202], [-4.794, -1.578, 16.454], [-3.281, -4.356, 16.591], [-6.211, -5.9, 17.766], [-4.924, -9.556, 17.405], [-1.235, -2.761, 18.57], [-4.401, -3.038, 20.032], [-2.934, -6.535, 19.444], [-8.089, -9.941, 19.555], [-1.694, -0.886, 21.443], [-6.958, -4.717, 21.661], [-5.868, -8.065, 21.034]]}, "structure_relaxed_in_r2scan": {"lattice_angstrom": [[-6.291, 0.0, 0.0], [-3.145, -10.195, 0.0], [-1.379, -5.144, 40.644]], "species": ["La", "La", "La", "Ga", "Ga", "La", "La", "Ga", "Ga", "La", "N", "N", "N", "N", "La", "La", "N", "N", "Al", "Al", "Al", "Al", "N", "N", "N", "Ga", "N", "N", "Ga", "N", "Ga", "Ga", "Al", "Al", "N", "N", "Al", "Al", "N", "N", "N", "N", "N", "N", "Ga", "Ga", "Ga", "Ga", "Al", "N", "Al", "N", "Al", "N", "Al", "N", "Ga", "N", "Ga", "N", "Ga", "N", "Ga", "N", "Al", "N", "Al", "N", "Al", "N", "Al", "N", "Ga", "N", "Ga", "N", "Ga", "N", "Ga", "N", "Al", "N", "Al", "N", "Al", "N", "Al", "N", "Ga", "N", "Ga", "N", "Ga", "N", "Ga", "N", "Al", "N", "Al", "N", "Al", "N", "Al", "N", "Ga", "N", "Ga", "N", "Ga", "N", "Ga", "N", "Al", "N", "Al", "N", "Al", "N", "Al", "N", "Ga", "N", "Ga", "N", "Ga", "N", "Ga", "N", "Al", "Al", "Al", "Al", "N", "N", "N", "N", "N", "N", "N", "N", "Ga", "Ga", "Ga", "Ga", "Al", "Al", "Al", "Al", "N", "N", "N", "N", "N", "N", "N", "Ga", "N", "Ga", "Ga", "La", "La", "La", "La", "La", "La", "Ga", "La", "La", "La", "La", "La", "La", "La", "La", "La", "La", "La", "La"], "cartesian_positions_angstrom": [[-0.813, -3.353, -17.291], [-2.574, -0.344, -17.773], [-7.213, -6.931, -17.386], [-4.007, -8.286, -16.592], [-4.076, -2.739, -16.436], [-8.046, -10.096, -15.234], [-4.534, -5.742, -14.761], [-1.433, -4.599, -14.482], [-4.729, -8.769, -14.032], [-1.732, -1.574, -13.521], [-3.037, -4.624, -13.234], [-6.328, -9.805, -13.292], [-6.212, -4.872, -13.19], [-3.223, -9.934, -13.308], [-4.838, -2.938, -13.199], [-7.717, -7.556, -13.149], [-3.167, -1.893, -11.412], [-6.296, -1.932, -11.406], [-3.084, -5.136, -11.404], [-3.182, 0.028, -11.381], [-6.293, -0.018, -11.407], [-6.292, -5.182, -11.34], [-3.062, -7.022, -11.36], [-6.359, -7.053, -11.265], [-4.69, -4.504, -10.502], [-4.69, -7.663, -10.543], [-4.722, -9.632, -10.489], [-1.555, -4.533, -10.431], [-1.582, -2.588, -10.461], [-7.892, -9.623, -10.46], [-4.717, -2.525, -10.359], [-7.891, -7.656, -10.265], [-4.704, -5.103, -8.658], [-1.576, 0.005, -8.66], [-4.708, -6.996, -8.665], [-1.576, -1.894, -8.646], [-7.86, -5.085, -8.615], [-4.726, 0.011, -8.622], [-4.72, -1.877, -8.589], [-7.868, -6.974, -8.518], [-6.275, -4.516, -7.727], [-3.148, -4.512, -7.72], [-6.29, -9.615, -7.73], [-3.155, -9.616, -7.724], [-6.305, -2.558, -7.713], [-3.134, -2.555, -7.709], [-6.259, -7.649, -7.712], [-3.174, -7.652, -7.695], [-3.148, -5.091, -5.899], [-3.152, -6.984, -5.893], [-6.286, -5.093, -5.902], [-6.283, -6.987, -5.901], [-3.148, -10.19, -5.901], [-6.293, -1.89, -5.907], [-6.289, -10.186, -5.904], [-3.144, -1.887, -5.905], [-4.718, -7.645, -4.994], [-4.718, -9.611, -4.994], [-7.864, -7.645, -4.994], [-7.864, -9.611, -4.994], [-1.573, -2.548, -4.994], [-1.573, -4.514, -4.994], [-4.718, -2.548, -4.994], [-4.718, -4.514, -4.994], [-1.573, -5.086, -3.178], [-7.864, -6.978, -3.178], [-4.718, -5.086, -3.178], [-4.718, -6.978, -3.178], [-7.864, -10.184, -3.178], [-4.718, -1.881, -3.178], [-4.718, -10.184, -3.178], [-1.573, -1.881, -3.178], [-3.145, -7.645, -2.27], [-3.145, -9.611, -2.27], [-6.291, -7.645, -2.27], [-6.291, -9.611, -2.27], [-6.291, -2.548, -2.27], [-6.291, -4.514, -2.27], [-3.145, -2.548, -2.27], [-3.145, -4.514, -2.27], [-6.291, -5.086, -0.454], [-6.291, -6.978, -0.454], [-3.145, -5.086, -0.454], [-3.145, -6.978, -0.454], [-6.291, -10.184, -0.454], [-3.145, -1.881, -0.454], [-3.145, -10.184, -0.454], [-6.291, -1.881, -0.454], [-7.864, -7.645, 0.454], [-7.864, -9.611, 0.454], [-4.718, -7.645, 0.454], [-4.718, -9.611, 0.454], [-4.718, -2.548, 0.454], [-4.718, -4.514, 0.454], [-1.573, -2.548, 0.454], [-1.573, -4.514, 0.454], [-4.718, -5.086, 2.27], [-4.718, -6.978, 2.27], [-1.573, -5.086, 2.27], [-7.864, -6.978, 2.27], [-4.718, -10.184, 2.27], [-1.573, -1.881, 2.27], [-7.864, -10.184, 2.27], [-4.718, -1.881, 2.27], [-6.291, -7.645, 3.178], [-6.291, -9.611, 3.178], [-3.145, -7.645, 3.178], [-3.145, -9.611, 3.178], [-3.145, -2.548, 3.178], [-3.145, -4.514, 3.178], [-6.291, -2.548, 3.178], [-6.291, -4.514, 3.178], [-3.145, -5.086, 4.994], [-3.145, -6.978, 4.994], [-6.291, -5.086, 4.994], [-6.291, -6.978, 4.994], [-3.145, -10.184, 4.994], [-6.291, -1.881, 4.994], [-6.291, -10.184, 4.994], [-3.145, -1.881, 4.994], [-4.716, -7.645, 5.905], [-4.719, -9.61, 5.898], [-7.863, -7.639, 5.916], [-7.864, -9.604, 5.892], [-1.577, -2.546, 5.902], [-1.57, -4.509, 5.897], [-4.715, -2.548, 5.903], [-4.718, -4.51, 5.899], [-4.714, -5.095, 7.71], [-7.856, -5.091, 7.708], [-4.719, 0.02, 7.698], [-1.579, 0.019, 7.711], [-4.705, -6.986, 7.714], [-1.588, -1.877, 7.718], [-4.716, -1.878, 7.722], [-7.857, -6.981, 7.742], [-3.135, -4.49, 8.594], [-6.303, -9.59, 8.608], [-3.142, -9.596, 8.596], [-6.29, -4.519, 8.611], [-6.3, -2.568, 8.598], [-3.151, -2.532, 8.657], [-3.142, -7.632, 8.676], [-6.273, -7.621, 8.668], [-3.135, -5.084, 10.374], [-3.178, 0.056, 10.404], [-6.284, -0.015, 10.362], [-6.251, -5.081, 10.441], [-3.163, -6.96, 10.475], [-6.176, -6.968, 10.468], [-6.336, -1.908, 10.393], [-3.16, -1.853, 10.504], [-4.69, -4.466, 11.288], [-4.717, -9.668, 11.319], [-1.571, -4.597, 11.404], [-1.569, -2.575, 11.427], [-7.903, -9.751, 11.464], [-4.801, -2.506, 11.402], [-4.672, -7.648, 11.537], [-7.773, -7.338, 12.084], [-3.214, -0.787, 13.304], [-3.675, -4.663, 13.412], [-6.5, 0.096, 13.331], [-6.534, -3.789, 13.97], [-5.317, -7.514, 15.123], [-1.513, -1.67, 15.885], [-8.324, -8.043, 16.377], [-4.719, -1.643, 16.687], [-2.698, -4.615, 16.562], [-5.698, -5.676, 17.799], [-5.275, -9.481, 17.919], [-1.007, -2.664, 18.921], [-4.077, -3.541, 20.046], [-2.455, -6.788, 19.512], [-8.503, -10.168, 19.996], [-2.39, -0.836, 22.095], [-7.187, -4.728, 21.472], [-5.475, -7.758, 21.069]]}}], "notes_on_the_results": {"notes": ["the relaxation of cell 2 stopped before it had settled, so those values aren't a fully relaxed interface's", "in all of its cells the two crystals have mixed, so the interface isn't abrupt: the barrier there is that of the mixed layer found, and not of the contact's own crystal and face, and the interface energy includes the heat of that reaction, as far as this thin cell and short search let it go", "the search could add or remove atoms at the chemical potentials given, as if from a reservoir, and the interface energy includes what that gained; had the two crystals been their only source, with pure elements left over or the alloy's proportions shifted, the same cells would give −0.64 J/m², or less if those elements reacted in turn", "in cell 1 the thin contact has sheared, changed its structure or lost its order, as most atoms in its middle have left its crystal's sites, and the interface energy includes what that gained"]}, "run_times": ["structure search with the learned potential PET-MAD, 2 runs (164 to 178 atoms): 710 to 795 s each on 16 vCPUs (AMD EPYC).", "r²SCAN relaxation in our DFT code, 2 runs (164 to 178 atoms): 325 to 761 s each on 16 vCPUs (Intel Xeon).", "r²SCAN single point in our DFT code (164 atoms): 1,128 s on 16 vCPUs (Intel Xeon).", "r²SCAN single point in our DFT code (178 atoms): 186 s on 16 vCPUs (Intel Xeon)."]}